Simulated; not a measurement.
{"formula": "Mg2Pb", "space_group": "Fm-3m", "property": "electronic permittivity and Born charges", "method": {"name": "HSE06 perturbation theory, with the ions held, on the structure from r²SCAN", "program": "dft", "known_error": "In our tests of HSE06 on 19 crystals without moments, the electronic permittivity was typically 2% from the measured one, and at worst 35% too low."}, "notes": ["The indices and the reflectance, at normal incidence, hold well below the gap and above the vibrations, and the polarisability is by Clausius and Mossotti's relation.", "The structure's stability wasn't tested in HSE06.", "The remaining notes are on the crystal's structure and ground state.", "Without spin–orbit coupling, the gap in r²SCAN of a compound of Pb, Bi or Po can be far wider than the real one, as it is in PbTe and Bi₂Te₃.", "With spin–orbit coupling a gap in r²SCAN is usually too narrow, so it needn't be nearer the real one than the gap without."], "caution": "Some of these results are doubtful; see the notes after them.", "structure": {"cell": {"a": 6.83}, "sites": [["Mg", "8c", 0.25, 0.25, 0.25], ["Pb", "4a", 0, 0, 0]], "relaxed_in": "r²SCAN", "starting_structure": "a measured one from the Crystallography Open Database"}, "values": {"electronic_permittivity": 20.0, "refractive_index": 4.47, "principal_refractive_indices": [4.467, 4.467, 4.467], "birefringence": 0.0, "reflectance_below_the_gap": 0.402, "electronic_polarisability_Å3_per_formula_unit": 16.4, "electronic_permittivity_tensor": [[20.0, 0, 0], [0, 20.0, 0], [0, 0, 20.0]], "born_charges_e": [{"site": "Mg", "mean": 1.95}, {"site": "Pb", "mean": -3.89}]}, "ground_state": {"method": "r²SCAN", "program": "dft", "energy_above_hull_meV_per_atom": 0, "magnetic_order": "none"}, "notes_on_the_results": {"notes": ["Where the gap without exact exchange is narrow or closed, as it is here, HSE06's electronic permittivity can be far off.", "Spin–orbit coupling closes the gap in r²SCAN, so these values, which leave it out, may be far off.", "The remaining notes are on the crystal's structure and ground state.", "Spin–orbit coupling takes the ground state's density of states at the Fermi level from 0.00 to 0.05 per eV per atom."]}, "run_times": {"this_property": ["HSE06 single point (3 atoms, 5×5×5 k-mesh): 4 s on 16 vCPUs (Intel Xeon).", "HSE06 DFPT permittivity and Born charges with their ground state (3 atoms, 5×5×5 k-mesh, 8×8×8 non-uniform k-mesh for the field's response in a reduced basis, 3×3×3 k-mesh for the exact exchange in that response): 2.2 min on 16 vCPUs (Intel Xeon).", "Together these used 36 vCPU-minutes."]}}